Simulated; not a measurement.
{"guest": "Cu", "face": "Pt(111)", "about": "Cu in place of Pt, from the face inwards. That bears on whether it gathers at the face of a growing film of Pt, or is buried in it.", "method": "Plane-wave PAW DFT in VASP 6.6.1, with its usual datasets at 450 eV. rev-vdW-DF2 made the structures, from the proposals of the learned potential PET-MAD. RPBE, BEEF-vdW and r²SCAN+rVV10 are single points on those, with all lengths scaled to each one's own lattice. The face is an ideal one, in a small cell with no other defect, and energies are electronic unless they say otherwise. The slab is Pt42, 11.4 Å thick with its lowest 14 atoms held, in a cell of 0.47 nm² by 24.9 Å. Its k-mesh is 3×3 for structures and 5×5 for energies, which are extrapolated from a Gaussian smearing of 0.2 eV, and have a dipole correction. The slab's runs have no spin, and each state was tested for a magnet from one start in rev-vdW-DF2. Against rev-vdW-DF2's, lengths are +1.0% in RPBE, +1.1% in BEEF-vdW, -0.4% in r²SCAN+rVV10. The guest is counted from solid Cu, and the atom that it replaces from solid Pt.", "search": "One Pt atom was replaced in each of 3 of its planes. At each site, PET-MAD relaxed 32 starts up to 1.5 Å off the site, and DFT the lowest one or two that stayed within 2.4 Å of it and left the other atoms on theirs. Any structure in which whole planes of the film had slid was set aside, even if lower, since these values are for the unfaulted film. The guest may be lower between the atoms, on top of the face, or where a neighbour has filled the site, none of which is sought here, and nor is any barrier.", "known_errors": ["Our check against measurements, mostly quoted ones, had only lone atoms in pure metals, with no halogen and only two on a lattice site. It added the interstitials' zero-point energies. For the deepest H's energy against the enthalpy of solution in the bulk, in 14 cases (H), rev-vdW-DF2 was off by a mean 0.11 eV (24% of their mean size), and by 21% in the changes between them, which met our mark. The first figure is 42% in RPBE, 52% in BEEF-vdW and 23% in r²SCAN+rVV10. For the face's state against the deepest, beside the enthalpy of segregation, in 15 cases (C, S, Si and H), rev-vdW-DF2 was off by a mean 0.29 eV (23% of their mean size), and by 56% in the changes between them, which missed our mark. The first figure is 25% in RPBE, 25% in BEEF-vdW and 30% in r²SCAN+rVV10. Those on a lattice site were off by 0.70 eV (50%) and 0.75 eV (79%), against measurements that we had marked beforehand as weak.", "In random samples, the differences between a case's states and tops moved by a mean 0.01 eV (1% of their mean size) and at most 0.10 eV, in 174 cases, with two more k-points each way in rev-vdW-DF2. Lone atoms' formation energies then moved by a mean 0.01 eV (1% of their mean size) and at most 0.14 eV, in 171 cases. The Bader charges' grid wasn't tested.", "Our DFT code, a second code with its own datasets, differed on the energies between states and tops by a mean 0.02 eV (1% of their mean size) and at most 0.14 eV, in 122 cases, and in r²SCAN+rVV10 by a mean 0.02 eV (1% of their mean size) and at most 0.15 eV, in 122 cases. It didn't repeat the formation energies.", "On lattice sites, a larger slab moved those differences in rev-vdW-DF2 by a mean 0.11 eV (13% of their mean size) and at most 0.53 eV, in 18 cases, and the formation energies by a mean 0.09 eV (5% of their mean size) and at most 0.59 eV, in 20 cases.", "Between the atoms, a larger slab moved those differences in rev-vdW-DF2 by a mean 0.08 eV (4% of their mean size) and at most 0.37 eV, in 9 cases, and the formation energies by a mean 0.05 eV (4% of their mean size) and at most 0.20 eV, in 9 cases.", "With three times the starts, on the same potential, 1 of 119 states and 1 of 15 tops were new or over 0.05 eV lower."], "sites": [{"site_under_the_outermost_atoms_Å": 0.0, "the_guest_lies": "in the site", "formation_energy_eV": {"rev-vdW-DF2": -0.16, "RPBE": -0.16, "BEEF-vdW": -0.19, "r²SCAN+rVV10": -0.15, "range": "0.04 eV, 24% of their mean size", "signs": "agree"}, "energy_over_that_at_4.6_Å_eV": {"rev-vdW-DF2": 0.32, "RPBE": 0.37, "BEEF-vdW": 0.3, "r²SCAN+rVV10": 0.47, "range": "0.17 eV, 47% of their mean size", "signs": "agree"}, "in_rev-vdW-DF2": {"move_off_the_site_Å": 0.03, "height_over_the_clean_face's_outermost_atoms_Å": -0.03, "nearest_neighbours_Å": {"Pt": [2.75, 2.75, 2.75, 2.78, 2.78, 2.78, 2.79, 2.8, 2.8]}, "bader_charge_e": 0.38, "largest_move_of_a_film_atom_Å": 0.04, "it_and_its_neighbours_Å": "Cu 0.00 0.00 -0.03; Pt 0.52 -1.51 -2.27; Pt 1.04 1.20 -2.27; Pt -1.57 0.31 -2.27; Pt 2.10 -1.82 -0.02; Pt 0.52 2.73 -0.02; Pt -2.63 -0.91 -0.02; Pt -0.54 -2.74 -0.02; Pt 2.65 0.90 -0.02; Pt -2.10 1.84 -0.02"}}, {"site_under_the_outermost_atoms_Å": 2.3, "the_guest_lies": "in the site", "formation_energy_eV": {"rev-vdW-DF2": -0.55, "RPBE": -0.6, "BEEF-vdW": -0.56, "r²SCAN+rVV10": -0.68, "range": "0.13 eV, 22% of their mean size", "signs": "agree"}, "energy_over_that_at_4.6_Å_eV": {"rev-vdW-DF2": -0.07, "RPBE": -0.07, "BEEF-vdW": -0.07, "r²SCAN+rVV10": -0.06, "range": "0.01 eV, of values near zero", "signs": "agree"}, "in_rev-vdW-DF2": {"move_off_the_site_Å": 0.01, "height_over_the_clean_face's_outermost_atoms_Å": -2.31, "nearest_neighbours_Å": {"Pt": [2.75, 2.75, 2.75, 2.75, 2.75, 2.75, 2.76, 2.76, 2.77, 2.77, 2.77, 2.77]}, "bader_charge_e": 0.45, "largest_move_of_a_film_atom_Å": 0.08, "it_and_its_neighbours_Å": "Cu 0.00 0.00 -2.31; Pt -1.05 -1.20 -0.07; Pt -0.51 1.51 -0.07; Pt 1.56 -0.31 -0.07; Pt 1.04 1.20 -4.56; Pt 0.51 -1.51 -4.56; Pt -1.56 0.31 -4.56; Pt 2.07 -1.83 -2.34; Pt 0.54 2.71 -2.34; Pt -2.62 -0.88 -2.34; Pt 2.62 0.88 -2.33; Pt -0.55 -2.71 -2.33; Pt -2.08 1.83 -2.33"}}, {"site_under_the_outermost_atoms_Å": 4.6, "the_guest_lies": "in the site", "formation_energy_eV": {"rev-vdW-DF2": -0.48, "RPBE": -0.53, "BEEF-vdW": -0.49, "r²SCAN+rVV10": -0.61, "range": "0.13 eV, 25% of their mean size", "signs": "agree"}, "in_rev-vdW-DF2": {"move_off_the_site_Å": 0.03, "height_over_the_clean_face's_outermost_atoms_Å": -4.61, "nearest_neighbours_Å": {"Pt": [2.74, 2.74, 2.74, 2.74, 2.74, 2.74, 2.76, 2.76, 2.76, 2.77, 2.77, 2.77]}, "bader_charge_e": 0.43, "largest_move_of_a_film_atom_Å": 0.08, "it_and_its_neighbours_Å": "Cu 0.00 0.00 -4.61; Pt 0.52 -1.50 -6.83; Pt 1.04 1.20 -6.83; Pt -1.56 0.31 -6.83; Pt -0.52 1.51 -2.38; Pt -1.05 -1.20 -2.38; Pt 1.57 -0.31 -2.38; Pt -0.54 -2.71 -4.60; Pt 2.62 0.89 -4.60; Pt -2.08 1.82 -4.60; Pt 2.08 -1.82 -4.61; Pt -2.62 -0.89 -4.61; Pt 0.54 2.71 -4.61"}}], "run_times": ["rev-vdW-DF2 single points on a crystal at several volumes in VASP, 2 runs (1 atoms): 353 to 406 s each on 16 vCPUs (AMD EPYC, Intel Xeon).", "RPBE single points on a crystal at several volumes in VASP, 2 runs (1 atoms): 21 to 24 s each on 16 vCPUs (AMD EPYC).", "BEEF-vdW single points on a crystal at several volumes in VASP, 2 runs (1 atoms): 333 to 467 s each on 16 vCPUs (AMD EPYC).", "r²SCAN+rVV10 single points on a crystal at several volumes in VASP, 2 runs (1 atoms): 81 to 132 s each on 16 vCPUs (AMD EPYC).", "a search with the learned potential PET-MAD, 4 runs (42 atoms): 36 to 47 s each on 16 vCPUs (AMD EPYC).", "rev-vdW-DF2 relaxation of a slab in VASP, with the learned potential PET-MAD choosing the steps, 5 runs (42 atoms): 358 to 500 s each on 16 vCPUs (AMD EPYC).", "rev-vdW-DF2 single point on a slab in VASP, with Bader's charges by critic2, 4 runs (42 atoms): 383 to 611 s each on 16 vCPUs (AMD EPYC, Intel Xeon).", "RPBE, BEEF-vdW and r²SCAN+rVV10 single points on a slab in VASP, 4 runs (42 atoms): 1,952 to 3,337 s each on 16 vCPUs (AMD EPYC, Intel Xeon).", "rev-vdW-DF2 test for spin in VASP, 4 runs (42 atoms): 726 to 3,791 s each on 16 vCPUs (AMD EPYC, Intel Xeon)."]}